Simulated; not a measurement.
{"formula": "TiPd8Sb2", "space_group": "Immm", "property": "Bader charges", "method": {"name": "r²SCAN, with Bader's analysis of the density", "program": "our DFT code", "known_error": "In our tests on over 100 crystals, our DFT code's and VASP's mean charges of an element differed by 0.01 e in the median, and by about 0.3 e at most, in perchlorates, where our DFT code's match a calculation with all the electrons."}, "notes": ["A Bader charge is not an oxidation state: in a salt it's usually smaller, and in an alloy it also counts how the atoms share the space.", "Our own script averages the atoms' charges, and gives any maximum of the density on a bond between two like atoms of a non-metal or metalloid to those atoms.", "Electrons between the atoms, as in an electride, count as an atom's unless the density has a maximum there.", "The values leave out spin–orbit coupling."], "values": {"mean_charges_e": {"Ti": 1.59, "Pd": -0.34, "Sb": 0.57}, "mean_basin_volumes_Å3": {"Ti": 9.7, "Pd": 17.0, "Sb": 17.9}}, "structure": {"cell": {"a": 3.989, "b": 7.489, "c": 12.148}, "sites": [["Ti", "2a", 0, 0, 0], ["Pd", "4h", 0, 0.222, 0.5], ["Pd", "4j", 0.5, 0, 0.1451], ["Pd", "8l", 0, 0.2594, 0.1633], ["Sb", "4i", 0, 0, 0.3268]], "relaxed_in": "r²SCAN", "starting_structure": "a calculated one from the Alexandria database"}, "ground_state": {"method": "r²SCAN", "program": "our DFT code", "energy_above_hull_meV_per_atom": 30, "magnetic_order": "none"}, "run_times": {"this_property": ["Our DFT code, r²SCAN single point with Bader charges (11 atoms, 540 k-points): 38 s on 4 vCPUs (AMD EPYC)."]}}